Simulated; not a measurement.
{"formula": "Pd2CuAu", "space_group": "R-3m", "property": "relaxed structure and formation energy", "method": {"name": "r²SCAN", "program": "dft", "known_error": "On alloys and other crystals with few anions or none in our tests, it missed measured formation enthalpies by 0.05 eV per atom and volumes by 1.5% on average. Its competing phases and elements may have used any of our builds. Put on one zero, their energies agreed within 0.13 meV per atom in nine of ten, but about one magnetic run in fifty ended in another state."}, "notes": ["A learned potential took the relaxation's first steps, and DFT finished it. No distortion of lower symmetry was looked for, except any that an order of spins or orbitals brings, so the crystal may be unstable against one.", "The values with spin–orbit coupling rest on a further run, with no atom moved. All the others leave it out.", "The hull is built from a list of measured and predicted phases of these elements, in the same method. Most of those were relaxed by a learned potential and then loosely by DFT, which in a few left the potential's cell as it was.", "In our tests the cohesive energies of 22 transition metals missed by 0.4 eV per atom on average, and a compound carries its elements' errors in proportion.", "The states at the Fermi level are averaged over about 0.1 eV.", "The formation energy is relative to fcc Pd (ferromagnetic in r²SCAN, unlike the real metal; the moments lower that metal by about 10 meV per Pd atom), fcc Cu and fcc Au."], "values": {"formation_energy_eV_per_atom": -0.072, "energy_above_hull_meV_per_atom": 45, "cohesive_energy_eV_per_atom": 3.95, "band_gap_eV": 0.0, "states_at_fermi_level_per_eV_per_atom": 0.51, "unenhanced_sommerfeld_coefficient_mJ_per_K2_per_mol_of_atoms": 1.21, "density_g_per_cm3": 13.25, "volume_Å3_per_atom": 14.83, "magnetic_order": "none", "formation_energy_with_spin_orbit_eV_per_atom": -0.077, "band_gap_with_spin_orbit_eV": 0.0, "states_at_fermi_level_with_spin_orbit_per_eV_per_atom": 0.51, "dimensions_of_bonding": 3, "is_polar": false, "nearest_neighbours_Å": {"Pd–Cu": 2.6, "Au–Au": 2.79}, "neighbours": {"Pd": "3 Cu at 2.60 Å, 6 Pd at 2.79 Å and 3 Au at 2.86 Å [cuboctahedron]", "Cu": "6 Pd at 2.60 Å and 6 Cu at 2.79 Å [cuboctahedron]", "Au": "6 Au at 2.79 Å and 6 Pd at 2.86 Å [cuboctahedron]"}, "lowest_mixture_of_other_formulas": [{"formula": "PdAu", "space_group": "I4_1/amd", "share_of_atoms": 0.5, "formation_energy_eV_per_atom": -0.111, "structure_is_from": "our own calculations"}, {"formula": "PdCu", "space_group": "Pm-3m", "share_of_atoms": 0.5, "formation_energy_eV_per_atom": -0.124, "structure_is_from": "the Materials Project"}], "energy_above_that_mixture_meV_per_atom": 45}, "structure": {"cell": {"a": 2.789, "c": 26.429}, "sites": [["Pd", "6c", 0, 0, 0.2563], ["Cu", "3a", 0, 0, 0], ["Au", "3b", 0, 0, 0.5]], "relaxed_in": "r²SCAN", "before_relaxation": {"source": "a calculated one from the Alexandria database", "space_group": "R-3m", "cell": {"a": 2.82, "c": 26.838}, "sites": [["Pd", "6c", 0, 0, 0.2561], ["Cu", "3a", 0, 0, 0], ["Au", "3b", 0, 0, 0.5]]}}, "notes_on_the_results": {"notes": ["Another structure of this formula, one from Alexandria in space group P4/mmm, lies 33 meV per atom below the crystal. That structure has a formation energy of −0.105 eV per atom and 14.7 Å³ per atom, and is listed with 4 atoms in its primitive cell. On its own mesh of k-points, that structure's gap is zero in r²SCAN.", "No lower state came from starting with parallel spins."]}, "run_times": {"relaxation_and_ground_state": ["The learned potential PET-MAD, first guess at the structure, which DFT may not use (4 atoms): 12 s on 4 vCPUs (AMD EPYC).", "r²SCAN single point, 4 runs (4 atoms): from 9 s (169 k-points, spin-polarised) to 18 s (675 k-points, spin-polarised, light settings) on 4 vCPUs (Intel Xeon), summing to 54 s.", "r²SCAN relaxation (4 atoms, 784 k-points, 4 steps): 18 s on 4 vCPUs (Intel Xeon).", "r²SCAN relaxation (4 atoms, 3,456 k-points, 4 steps): 12 s on 16 vCPUs (Intel Xeon).", "r²SCAN single point with band energies (4 atoms, 784 k-points, bands at 338 k-points): 28 s on 4 vCPUs (Intel Xeon).", "r²SCAN single point with density of states (4 atoms, 2,646 k-points): 42 s on 4 vCPUs (Intel Xeon).", "r²SCAN+SOC single point with density of states (4 atoms, 2,646 k-points): 43 s on 16 vCPUs (Intel Xeon).", "Together these used 25 vCPU-minutes."]}}